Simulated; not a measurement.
{"formula": "La2SiCl2", "space_group": "P-3m1", "property": "spin–orbit splittings at the band edges", "method": {"name": "r²SCAN with spin–orbit coupling", "program": "dft", "known_error": "In our tests on 11 semiconductors with no atom heavier than tellurium, r²SCAN's split-off energies were typically 5% under the measured ones (in Carrier and Wei, arXiv:cond-mat/0403409), while its gaps are usually too narrow, and its spin splittings have had only one test against measurement (Sakano et al., arXiv:1205.3005)."}, "notes": ["The bands, and so the gap, were made self-consistent with spin–orbit coupling, with no atom moved.", "The crystal has an inversion, which with time reversal keeps every level twofold, so no band's spins are split."], "caution": "The crystal's structure or ground state is in some doubt; see the notes after the results.", "structure": {"cell": {"a": 4.455, "c": 8.404}, "sites": [["La", "2d", "1/3", "2/3", 0.2016], ["Si", "1a", 0, 0, 0], ["Cl", "2d", "1/3", "2/3", 0.6279]], "relaxed_in": "r²SCAN+rVV10", "starting_structure": "a calculated one from the Alexandria database"}, "values": {"r²SCAN_gap_without_the_coupling_eV": 0.57, "r²SCAN_gap_with_the_coupling_eV": 0.56, "valence_top_at": "Γ", "conduction_bottom_at": "M", "valence_spin_splitting_meV": 0, "valence_spin_splitting_coefficient_α_eV_Å": 0, "conduction_spin_splitting_meV": 0, "conduction_spin_splitting_coefficient_α_eV_Å": 0}, "ground_state": {"method": "r²SCAN+rVV10", "program": "dft", "energy_above_hull_meV_per_atom": 14, "magnetic_order": "none"}, "notes_on_the_results": {"notes": ["Without the coupling, neither edge is a threefold level that lies clear of the other bands, so no split-off energy is given.", "The remaining notes are on the crystal's structure and ground state.", "The crystal's strongest bonds, judged by their lengths, formed layers before its relaxation, and now form a three-dimensional network.", "At its size, the gap in r²SCAN+rVV10 is typically 20 to 40% too narrow, by our tests, and can be under half the real one."]}, "run_times": {"this_property": ["r²SCAN single point, 2 runs (5 atoms): 5 s (75 k-points) and 9 s (375 k-points) on 4 vCPUs (Intel Xeon).", "r²SCAN single point with band energies, 2 runs (5 atoms, 196 k-points): 9 s (bands at 20 k-points) and 13 s (bands at 118 k-points) on 4 vCPUs (Intel Xeon).", "r²SCAN+SOC single point with band energies (5 atoms, 144 k-points, with a search for the band edges over many further k-points): 4 s on 16 vCPUs (AMD EPYC).", "Together these used 3.5 vCPU-minutes."]}}